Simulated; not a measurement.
{"formula": "BaRh2BiSb", "space_group": "P2_1/m", "property": "optical response and colour of a metal", "method": {"name": "r²SCAN", "program": "dft", "known_error": "In our tests on 21 metals, its reflectance near 633 nm missed the measured one by 4 percentage points in the median, but by 19 to 28 in copper, TiN and AuAl₂, and in an earlier test by 38 in VN."}, "notes": ["The spectrum is that of independent particles, without local fields or spin–orbit coupling. The free electrons' damping isn't calculated, but taken as 0.1 eV. The transitions between bands are smeared by 0.1 eV, and their lifetimes, which would smooth peaks and dips, are left out.", "A reflectance is a flat surface's at normal incidence, and the colour is that of its mirror reflection in daylight. They and ε are means over polarisations. The film is free-standing and has that mean ε, and the sunlight is AM1.5G. The sphere is far smaller than the wavelength, and a value for a range is a mean over photon energy.", "The lowest plasmon is taken as the first energy at which ε₁ rises through zero with an ε₂ under 2, or under 5 if that zero is sharp. The strongest peak of energy loss can lie far higher. Over 8 eV ε₁ often grazes zero, so the plasmon can be many eV wide, and another zero could have counted. Its energy hasn't been tested against measurement."], "values": {"unscreened_plasma_energy_of_free_electrons_eV": 3.47, "least_unscreened_plasma_energy_over_polarisations_eV": 1.96, "polarisation_of_plasmon_and_onset": "in the direction in which the crystal conducts best", "lowest_plasmon_eV": 11.45, "interband_onset_eV": null, "reflectance_percent": {"450 nm": 36, "550 nm": 48, "633 nm": 51, "650 nm": 52}, "permittivity_at_633_nm": {"ε1": -2.8, "ε2": 12}, "interband_ε2": {"0.5 eV": 63, "0.75 eV": 48, "1 eV": 29, "1.25 eV": 27, "1.5 eV": 17, "2 eV": 12, "3 eV": 7.0, "5 eV": 8.3}, "plasmonic_quality_−ε1/ε2_at_633_nm": 0.22, "colour_CIELAB": {"L*": 75, "a*": -1, "b*": 13, "C*": 13}, "sunlight_absorbed_by_an_opaque_piece_percent": 44, "daylight_through_a_10_nm_film_percent": 39, "width_of_hyperbolic_range_eV": 0.0, "absorption_of_a_small_sphere_in_water_um2_per_um3": {"400 to 700 nm": 25, "700 to 1350 nm": 7.1}, "mean_interband_ε2_from_800_to_2500_nm": 35}, "structure": {"cell": {"a": 4.81, "b": 4.762, "c": 10.533, "beta": 91.28}, "sites": [["Ba", "2e", 0.2435, 0.25, 0.2423], ["Rh", "2e", 0.2596, 0.25, 0.6349], ["Rh", "2e", 0.796, 0.25, 0.0042], ["Bi", "2e", 0.7522, 0.25, 0.5004], ["Sb", "2e", 0.277, 0.25, 0.8869]], "relaxed_in": "r²SCAN", "starting_structure": "a calculated one from the Open Quantum Materials Database"}, "ground_state": {"method": "r²SCAN", "program": "dft", "energy_above_hull_meV_per_atom": 26, "magnetic_order": "none"}, "notes_on_the_results": {"notes": ["The free electrons' plasma energy is 3.47 eV (4.2 along b, 3.8 along a and 2.0 along c). The plasmon is given for light polarised in the direction in which the crystal conducts best. That polarisation's ε₁ first rises through zero at 2.64 eV, but with an ε₂ of 8.3 that is too damped to count as a plasmon. The lowest zero that is sharp, or has little loss, is the plasmon at 11.45 eV.", "Up to 8 eV, the mean ε₂ of the transitions between bands has a local peak of 8.5 at 4.5 eV. For light polarised in the direction in which the crystal conducts best, the ε₂ of the transitions between bands is already over 1 at 0.3 eV, the lowest energy that is looked at, so no onset is given. A clear window, in which it stays under 1 just above the plasmon, is looked for only where the plasmon lies under 5 eV.", "At 633 nm, depending on the polarisation, the reflectance runs from 49 to 56%, a contrast of 7 points.", "The absorption of a small sphere of it in water has no strong, clear peak between 0.5 and 5 eV, but rises to 51 μm² per μm³ by 5 eV. The sphere's plasmon needs ε₁ near −3.5 and a small ε₂.", "From 0.3 eV, the lowest energy that is looked at, to 1.20 eV, ε₁ is negative for one polarisation and positive for another, and that is the widest of several such stretches. But to count as hyperbolic it has to be larger in size than ε₂ in both, and no such range is 0.05 eV wide. Within that stretch it comes nearest at 0.48 eV, where ε is −59 + 89i along b and 22 + 60i along c."]}, "run_times": {"this_property": ["r²SCAN single point with independent-particle optics (10 atoms, 252 k-points, 126-point k-mesh for the optics, 176 bands, k·p interpolation between the k-points): 44 s on 16 vCPUs (AMD EPYC)."]}}